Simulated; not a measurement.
{"formula": "NiIn2", "space_group": "Fm-3m", "property": "Bader charges", "method": {"name": "r²SCAN, with Bader's analysis of the density", "program": "our DFT code", "known_error": "In our tests on over 100 crystals, our DFT code's and VASP's mean charges of an element differed by 0.01 e in the median, and by about 0.3 e at most, in perchlorates, where our DFT code's match a calculation with all the electrons."}, "notes": ["A Bader charge is not an oxidation state: in a salt it's usually smaller, and in an alloy it also counts how the atoms share the space.", "Our own script averages the atoms' charges, and gives any maximum of the density on a bond between two like atoms of a non-metal or metalloid to those atoms.", "Electrons between the atoms, as in an electride, count as an atom's unless the density has a maximum there."], "structure": {"cell": {"a": 6.165}, "sites": [["Ni", "4a", 0, 0, 0], ["In", "8c", 0.25, 0.25, 0.25]], "relaxed_in": "r²SCAN", "starting_structure": "a calculated one from the Alexandria database"}, "values": {"mean_charges_e": {"Ni": -0.6, "In": 0.3}, "mean_basin_volumes_Å3": {"Ni": 16.2, "In": 21.2}}, "ground_state": {"method": "r²SCAN", "program": "our DFT code", "energy_above_hull_meV_per_atom": 11, "magnetic_order": "none"}, "run_times": {"this_property": ["Our DFT code, r²SCAN single point with Bader charges (3 atoms, 15×15×15 k-mesh): 7 s on 4 vCPUs (AMD EPYC)."]}}